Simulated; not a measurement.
{"formula": "RbMgSbS3", "space_group": "P2_1/m", "property": "Mössbauer parameters", "of": {"nucleus": "121Sb"}, "method": {"name": "r²SCAN+rVV10", "program": "dft", "known_error": "In our tests its isomer shifts missed 16 measured ones by 0.5 mm/s on average, and its quadrupole couplings missed 83 measured ones of various elements, three of them Sb's, by 10% in the median."}, "notes": ["The parameters are for atoms at rest. Velocities are for the γ ray of 37.13 keV. The coupling is eQVzz, for the ground level's tabulated quadrupole moment Q of −543 mb (Stone, IAEA, INDC(NDS)-0833, 2021).", "The isomer shift is against InSb, from the density at the nucleus by a straight line that is fitted to the measured shifts of 16 sites. In our tests that line put InSb itself at +0.47 mm/s, and not at zero. How well it ranks similar crystals hasn't been tested.", "Spin–orbit coupling is left out, which can move the gradients at and beside Sb. In our tests it moved some heavy elements' by next to nothing, and Bi's in Bi₂Se₃ by over half.", "The remaining notes are on the crystal's structure and ground state.", "The gap in r²SCAN+rVV10 is typically 20 to 30% too narrow, by our tests."], "values": {"sites": {"Sb": {"isomer_shift_mm_per_s": -6.72, "quadrupole_coupling_mm_per_s": 10.29, "Vzz_1e21_V_per_m2": -23.5, "asymmetry": 0.06, "Vzz_axis": "along c (towards a neighbouring S)"}}}, "structure": {"cell": {"a": 9.208, "b": 4.039, "c": 9.681, "beta": 102.3}, "sites": [["Rb", "2e", 0.1678, 0.25, 0.2091], ["Mg", "2e", 0.1016, 0.25, 0.5971], ["Sb", "2e", 0.644, 0.25, 0.1386], ["S", "2e", 0.1575, 0.25, 0.8578], ["S", "2e", 0.5799, 0.25, 0.8812], ["S", "2e", 0.8273, 0.25, 0.5097]], "relaxed_in": "r²SCAN+rVV10", "starting_structure": "a calculated one from the Alexandria database"}, "ground_state": {"method": "r²SCAN+rVV10", "program": "dft", "energy_above_hull_meV_per_atom": 84, "magnetic_order": "none"}, "notes_on_the_results": {"notes": ["By Löwdin's projections, Sb's valence shell holds 1.88 s and 2.34 p electrons, of which the p orbital along the axis of Vzz holds 0.86 electrons, and the two across it 0.74 each on average. These counts move charge from anions to cations, so they compare only between sites with like neighbours, and to about 0.03 electron. In our tests an imbalance of under 0.2 electron followed the gradient poorly. In a few test crystals an s electron was worth about −19 mm/s of shift, and a p electron +1."]}, "run_times": {"this_property": ["r²SCAN+rVV10 single point with electric field gradients (12 atoms, 120 k-points): 12 s on 16 vCPUs (Intel Xeon).", "r²SCAN+rVV10 single point (12 atoms, 120 k-points): 13 s on 16 vCPUs (Intel Xeon).", "Together these used 6.7 vCPU-minutes."]}}